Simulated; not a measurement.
{"formula": "Cs2S5", "space_group": "P2_12_12_1", "property": "piezoelectric response", "method": {"name": "r²SCAN+rVV10, from the Berry phases and stresses of strained cells, the Born charges and the vibrations at Γ, at 0 K, with the response to a field in r²SCAN", "program": "dft", "known_error": "In our tests of r²SCAN on three crystals like wurtzite, d₃₃ was 2 to 20% from the measured one, and a soft crystal's coefficients, or those whose electrons' and atoms' parts largely cancel, can be much further off."}, "notes": ["The coefficients are the independent ones of one domain, in Voigt's notation, with x along a and y in the plane of a and b. e is for a held strain, and d for a free crystal. Both change sign in the inverted crystal.", "The remaining notes are on the crystal's structure and ground state.", "The gap in r²SCAN+rVV10 is typically 20 to 30% too narrow, by our tests."], "caution": "Some of these results are doubtful; see the notes after them.", "structure": {"cell": {"a": 6.741, "b": 7.165, "c": 18.106}, "sites": [["Cs", "4a", 0.075, 0.2375, 0.1611], ["Cs", "4a", 0.1058, 0.0762, 0.5184], ["S", "4a", 0.0473, 0.7315, 0.1556], ["S", "4a", 0.0664, 0.8968, 0.8094], ["S", "4a", 0.0705, 0.1236, 0.8817], ["S", "4a", 0.0893, 0.5738, 0.5243], ["S", "4a", 0.2564, 0.6892, 0.8493]], "relaxed_in": "r²SCAN+rVV10", "starting_structure": "a measured one from the Crystallography Open Database"}, "values": {"largest_longitudinal_e_C_per_m2": 0.01, "largest_longitudinal_d_pC_per_N": null, "largest_shear_d_pC_per_N": null, "size_of_hydrostatic_d_pC_per_N": 0.0, "largest_longitudinal_g_mV_m_per_N": null, "largest_thickness_coupling_k2_percent": 0.0, "largest_shear_thickness_coupling_k2_percent": 0.4, "largest_clamped_film_e31f_C_per_m2": 0.09, "largest_harvesting_figure_GPa": 0.13, "e_C_per_m2": {"e14": -0.04, "e25": 0.08, "e36": -0.02}, "d_pC_per_N": null, "elastic_constants_GPa": {"C11": 24.7, "C12": 8.3, "C13": 9.4, "C22": 32.5, "C23": 7.4, "C33": 22.0, "C44": 4.0, "C55": 4.7, "C66": 7.2}}, "ground_state": {"method": "r²SCAN+rVV10", "program": "dft", "energy_above_hull_meV_per_atom": 0, "magnetic_order": "none"}, "notes_on_the_results": {"notes": ["Strain coefficients, for a free crystal, as calculated but too unsure to count: d₁₄ = −9.6, d₂₅ = 17.8 and d₃₆ = −2.3 pC/N.", "The longitudinal e is largest in size along (x, y, z) = (0.58, 0.58, 0.58), at +0.01 C/m². Of that, +0.02 comes from the electrons with the atoms held, and −0.01 from the atoms' shifts.", "A plate's most nearly longitudinal thickness vibration has a coupling k² of under 0.1%, however the plate is cut. A shear thickness vibration's k² is up to 0.4%, with the normal along (x, y, z) = (0.00, 0.66, 0.75). Its motion is along (x, y, z) = (1.00, 0.00, 0.00), with an e of 0.03 C/m² in size and a stiffness at zero field of 5.8 GPa. The static permittivity along that normal is 6.0.", "In a film that its substrate holds in the plane, the transverse coefficient e₃₁,f, which is the charge on its faces for a stretch in the plane, is up to 0.09 C/m² in size, with the film's normal along (x, y, z) = (0.26, 0.94, 0.24). With that normal, e₃₁,f is −0.09 C/m² for a stretch along (x, y, z) = (0.71, −0.01, −0.71), against +0.07 for one across that. Of the −0.09, −0.08 comes from the electrons with the atoms held, and −0.01 from the atoms' shifts. The harvesting figure e₃₁,f²/ε is up to 0.13 GPa, with the normal along (x, y, z) = (0.26, 0.93, 0.25), where the film's relative permittivity is 6.2.", "The strain coefficients d are too unsure to count one by one, since together they would change by more than a quarter with C₁₁, C₂₂, … C₆₆ each 1 GPa stiffer and the vibrations stiffer by their likely error. Most of that change comes from the vibrations, the lowest of which is at 16 cm⁻¹. So stiffened, the largest longitudinal d would be 0.3 pC/N, a plate's largest voltage coefficient g would be 6.2 mV m/N and the largest shear coefficient would be 9.8 pC/N. The crystal isn't polar, so an equal pressure on all sides gives no polarisation.", "No total e here reaches 0.1 C/m², and two programs' values can differ by 0.02 C/m², so e and the figures that follow from it are rough.", "Those oversensitive figures came out as follows: the largest longitudinal d 1.1 pC/N, a plate's largest g 21.1 mV m/N and the largest shear coefficient 17.8 pC/N.", "The lowest vibration at Γ, at 16 cm⁻¹, is too near zero to tell whether the crystal would distort.", "The remaining notes are on the crystal's structure and ground state.", "Learned potentials relaxed some other structures of this formula and put them higher, and DFT didn't calculate them, so one may still be lower."]}, "run_times": {"this_property": ["r²SCAN+rVV10 finite-difference Γ-point phonons with their ground state (28 atoms, 18 k-points): 13 s on one H100 GPU.", "r²SCAN DFPT permittivity and Born charges with their ground state (28 atoms, 18 k-points, further k-points of its own for the field's response): 3.5 min on 4 vCPUs (AMD EPYC 9R14).", "r²SCAN+rVV10 single point with Berry-phase polarisation, 6 runs (28 atoms, 50 k-points): 5.4 to 8.8 min each on 4 vCPUs (Intel Xeon), summing to 40 min.", "r²SCAN+rVV10 single point with Berry-phase polarisation (28 atoms, 50 k-points): 81 s on 16 vCPUs (AMD EPYC).", "Together these used 3.2 vCPU-hours and 13 s of an H100."]}}